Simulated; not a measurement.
{"formula": "TiCu4Zn5", "space_group": "P4/mmm", "property": "orbital make-up of the electronic states", "method": {"name": "r²SCAN, with Löwdin's projections of the states", "program": "our DFT code", "known_error": "In our tests on 61 crystals, our DFT code and VASP agreed within 0.05 eV on a centre and 1 point on a share nine times in ten, but another choice of orbitals often changes a share by 10 to 60% of itself, and typically moves a centre by 0.1 eV, or by 0.3 for an early metal's d and 0.7 for a metal's p."}, "notes": ["Our DFT code projects the states on free atoms' orbitals, made orthogonal by Löwdin's method, and our own script averages over energy, so counts and shares are approximate.", "A shell's centre is the mean energy of the middle 80% of its filled states, over all its element's atoms, and its marks are the means around their 10% and 90% points. Its count includes its share of the bonds, so a formally empty shell has one too.", "In our tests against measurement (in arXiv:1505.05245 and arXiv:2007.11150), r²SCAN put the d states of Zn and Cd 1.6 to 3.2 eV too high.", "Energies are from the Fermi level, and states are counted down to −12 eV, or −17 for Ti 3d and Zn 3d. A shell may have gaps between its marks, so its centre is a mean and needn't be a level. Weight in a distant band can pull a mark far out, and the centre too.", "Densities of states are of both spins, and are converged to about 5%, except beside narrow peaks and in dips. Those at the Fermi level are averaged over about 0.1 eV, so beside a steep edge they take in its tail.", "The remaining notes are on the crystal's structure and ground state.", "r²SCAN can give a metal moments that are too large, or that the real one lacks, and can choose the wrong order."], "caution": "Some of these results are doubtful; see the notes after them.", "structure": {"cell": {"a": 2.846, "c": 16.08}, "sites": [["Ti", "1a", 0, 0, 0], ["Cu", "2g", 0, 0, 0.2138], ["Cu", "2g", 0, 0, 0.405], ["Zn", "1d", 0.5, 0.5, 0.5], ["Zn", "2h", 0.5, 0.5, 0.1188], ["Zn", "2h", 0.5, 0.5, 0.3091]], "relaxed_in": "r²SCAN", "starting_structure": "a calculated one from the Alexandria database"}, "values": {"filled_shells": {"Ti 3d": {"electrons_per_atom": 3.2, "centre_eV": -1.53, "lower_mark_eV": -4.2, "upper_mark_eV": -0.3}, "Cu 3d": {"electrons_per_atom": 9.8, "centre_eV": -3.38, "lower_mark_eV": -4.6, "upper_mark_eV": -2.6}, "Zn 3d": {"electrons_per_atom": 10.0, "centre_eV": -7.62, "lower_mark_eV": -8.1, "upper_mark_eV": -7.0}}, "states_at_the_fermi_level_per_eV_per_atom": 0.31, "mean_states_per_eV_per_atom_in_ranges_from_the_fermi_level": {"−1.5 to 0 eV": 0.4, "−0.3 to 0 eV": 0.33, "0 to 0.3 eV": 0.28, "0 to 1.5 eV": 0.29}, "shares_at_the_fermi_level_percent": {"Ti 3d": 31, "Cu 3d": 9, "Zn 3d": 1, "the rest": 58}, "states_at_the_fermi_level_per_eV_per_atom_of_its_element": {"Ti 3d": 0.97, "Cu 3d": 0.07, "Zn 3d": 0.009}}, "ground_state": {"method": "r²SCAN", "program": "our DFT code", "energy_above_hull_meV_per_atom": 14, "magnetic_order": "antiferromagnetic", "kind_of_order_is_decided_in_this_method": false}, "notes_on_the_results": {"notes": ["Within 1.5 eV of the Fermi level the density of states, per eV and atom and averaged over about 0.1 eV, is highest (0.50) at the lower end of that range. Within 1.5 eV of the Fermi level it is lowest (0.22) at +1.25 eV.", "The rest of the states lies in shells that aren't named, such as most elements' outer s, or in no orbital, as between the atoms. At the Fermi level it is so large that the named shells are a poor description. Most metals' empty p shells aren't projected on, so their neighbours' counts and shares take in part of that weight.", "The remaining notes are on the crystal's structure and ground state.", "The magnetic order is undecided, since the lowest states are too close to rank with confidence."]}, "run_times": {"this_property": ["Our DFT code, r²SCAN single point with density of states, 2 runs (20 atoms, 432 k-points, 1,587-point k-mesh for the density of states, spin-polarised): 69 to 95 s each on 16 vCPUs (AMD EPYC)."]}}